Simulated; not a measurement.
{"formula": "C30H30Fe2N6O11", "space_group": "C2", "property": "magnetic ground state among collinear orders", "method": {"name": "r²SCAN+rVV10", "program": "dft", "known_error": "On insulators without a U in our tests, it told rightly whether a magnet has a net moment or is an antiferromagnet in 124 of 135, missed measured ordered moments by 0.4 μB on average, and gave an order to 9 of 22 that really have none. Its competing phases and elements may have used any of our builds. Put on one zero, their energies agreed within 0.13 meV per atom in nine of ten, but about one magnetic run in fifty ended in another state."}, "notes": ["The moments are spins alone, and a site's is that within a sphere whose radius is about 0.4 of its atom's shortest bond.", "A label such as N1 counts that element's sites, in the structure's order.", "Without a U, the gap in r²SCAN+rVV10 of a compound with moments on an open d shell can be several times too narrow."], "caution": "Some of these results are doubtful; see the notes after them.", "values": {"magnetic_order": "antiferromagnetic", "kind_of_order_is_decided_in_this_method": true, "net_moment_μB_per_formula_unit": 0.0, "site_moments_μB": {"N1": [0.05, -0.05], "Fe": [3.59, -3.59], "O2": [0.05, -0.05], "O3": [0.07, -0.07], "O5": [0.06, -0.06]}, "list_of_orders": [{"order": "the ground state's order (spins opposed in all of the Fe–Fe pairs at 3.56 Å, all at 6.48 Å, none at 8.65 Å and all at 10.08 Å)", "energy_meV_per_magnetic_atom": -198}, {"order": "spins opposed in all of the Fe–Fe pairs at 3.56 Å, all at 6.48 Å, none at 8.65 Å and none at 10.08 Å", "energy_meV_per_magnetic_atom": -198}, {"order": "spins opposed in all of the Fe–Fe pairs at 3.56 Å, all at 6.48 Å, all at 8.65 Å and half at 10.08 Å", "energy_meV_per_magnetic_atom": -198}, {"order": "spins opposed in all of the Fe–Fe pairs at 3.56 Å, none at 6.48 Å, none at 8.65 Å and all at 10.08 Å", "energy_meV_per_magnetic_atom": -198}, {"order": "parallel spins", "energy_meV_per_magnetic_atom": 0}]}, "structure": {"cell": {"a": 19.731, "b": 8.645, "c": 9.299, "beta": 97.02}, "sites": [["N", "4c", 0.0855, 0, 0.1189], ["N", "4c", 0.1125, 0.5076, 0.6974], ["N", "4c", 0.1158, 0.8, 0.3758], ["H", "4c", 0.0419, 0.3664, 0.1834], ["H", "4c", 0.0547, 0.5272, 0.494], ["H", "4c", 0.0751, 0.3342, 0.5523], ["H", "4c", 0.0566, 0.9214, 0.5054], ["H", "4c", 0.0883, 0.6154, 0.8805], ["H", "4c", 0.1393, 0.4566, 0.4939], ["H", "4c", 0.1495, 0.4149, 0.0732], ["H", "4c", 0.1491, 0.9525, 0.7078], ["H", "4c", 0.1673, 0.9227, 0.0207], ["H", "4c", 0.1823, 0.3364, 0.775], ["H", "4c", 0.1872, 0.5122, 0.8768], ["H", "4c", 0.2128, 0.1857, -0.0133], ["H", "4c", 0.2187, 0.5051, 0.7059], ["H", "4c", 0.2208, 0.1913, 0.5447], ["H", "4c", 0.2369, 0.3341, 0.3132], ["Fe", "4c", 0.0426, 0.779, 0.1736], ["C", "4c", 0.0128, 0.0798, 0.7707], ["C", "4c", 0.0507, 0.1211, 0.1624], ["C", "4c", 0.069, 0.5824, 0.7692], ["C", "4c", 0.0719, 0.2725, 0.1469], ["C", "4c", 0.0938, 0.453, 0.5499], ["C", "4c", 0.1067, 0.8734, 0.4982], ["C", "4c", 0.1314, 0.298, 0.0849], ["C", "4c", 0.142, 0.0247, 0.0567], ["C", "4c", 0.167, 0.1723, 0.0387], ["C", "4c", 0.1587, 0.8887, 0.6123], ["C", "4c", 0.1791, 0.4624, 0.7684], ["C", "4c", 0.1769, 0.7377, 0.3627], ["C", "4c", 0.1824, 0.6606, 0.2197], ["C", "4c", 0.2219, 0.823, 0.5992], ["C", "4c", 0.2312, 0.745, 0.4724], ["O", "2a", 0, 0.7295, 0], ["O", "4c", 0.0091, 0.6158, 0.7163], ["O", "4c", 0.0207, 0.9336, 0.7519], ["O", "4c", 0.0516, 0.182, 0.739], ["O", "4c", 0.1281, 0.6666, 0.1285], ["O", "4c", 0.2363, 0.5983, 0.1968]], "relaxed_in": "r²SCAN+rVV10", "starting_structure": "a measured one from the Crystallography Open Database"}, "ground_state": {"method": "r²SCAN+rVV10", "program": "dft", "energy_above_hull_meV_per_atom": 193}, "notes_on_the_results": {"notes": ["By their coarse meshes of k-points, the list's energies can be several meV off.", "Some of its opposed spins lie within one molecule or ion, so they may only be paired there, with no long-range order.", "Spins are opposed in all of the Fe–Fe pairs at 3.45 Å. The spins form alternating (001) layers, 3.2 to 6.0 Å apart. The pairs that O bridges at over 140° are Fe–O–Fe at 3.45 Å (152°), all opposed.", "This is the lowest state found from 13 collinear starts. The list's distances and energies, per Fe, are from rougher runs with fewer k-points, on the structure relaxed from parallel spins. With the two compared states relaxed and with the full k-points, this state lies 219 meV per Fe below parallel spins. The list leaves out further states, from −198 up."]}}